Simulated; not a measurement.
{"property": "capture of carriers at a defect's level", "host": "β-Si₃N₄", "formula": "Si3N4", "space_group": "P6_3/m", "defect": "C on a site of Si next to Hf on a site of Si", "symbol": "C_Si–Hf_Si", "level": "(+1/0)", "method": "Every value is calculated by DFT, and not measured, in our plane-wave PAW DFT code. Each is under its method's name: the screened hybrid HSE06; DD-r²SCAN, which is r²SCAN with a share of 1/ε∞ = 0.248 of unscreened exact exchange; the middle-range hybrid HISS; or plain r²SCAN, whose gap is too narrow. The cell has 168 sites, on r²SCAN's lattice, with one mean-value k-point and smooth cutoffs centred on 480 eV (HSE06 and HISS) and 510 eV (DD-r²SCAN and r²SCAN). Each charge's start came from a search of many sites, shapes and spins in r²SCAN and HSE06, on an earlier build. HSE06 relaxed those starts. To find two states that a downhill path joins, one charge's structure is then given the other charge and relaxed. Each method relaxed both states at those spins, and followed each along the line through the minima, with closed shells kept unpolarised. Lower electronic states were searched for at both minima's structures, and not at the other points. The points take a looser SCF tolerance than the default, which moved a test's energy by under 0.2 meV. Where the carrier leaves its orbital on the defect, the difference of the two curves is extended as a straight line. Levels have Kumagai and Oba's correction (Phys. Rev. B 89, 195205), and count from that method's own band edges. The ions beyond the cell are added, as a second vibration that a point charge displaces, to the relaxation energies, Huang–Rhys factors, light, barriers and cross-sections. Cross-sections follow Alkauskas, Yan and Van de Walle (Phys. Rev. B 90, 075202), on each method's anharmonic curves. All take HSE06's electron–phonon coupling with the bands within 26 meV of the edge, uncorrected for the cell's charge, and a point charge's Sommerfeld factor at HSE06's harmonic mean mass. That analysis is by our own code. There is no spin–orbit coupling, dispersion term, vibrational entropy or narrowing of the gap by vibrations.", "lab_check": {"result": "This kind missed most of the marks that were set before it was compared with measurements. Only its levels passed. The figures are HSE06's, mostly for Si, Ge and GaN, and no gate oxide or silicon nitride was checked.", "levels": "Passed in HSE06 and DD-r²SCAN, and missed in the other two. 55 of 57 were found, and missed by 0.13 eV on average (10% of the gap), and by up to 0.67. DD-r²SCAN's missed by 0.13, HISS's by 0.18 and r²SCAN's by 0.28. Differences within a host missed by 0.14 eV, which is 90% of their mean size, though those over 0.2 eV had the right sign in 93% of pairs. The only three in oxides (Ga₂O₃ and ZnO) were all about 0.4 eV too shallow (34 to 71% of their depth). HSE06's gaps of GaN and AlN are 8% too narrow, and the other hybrids' 5 to 16% too wide. Oxides' gaps may be further off.", "relaxation_energies": "Missed. 20 were too large by 0.17 eV on average (53% of the measured mean), as an offset and not a factor, and the other hybrids' were larger still. In GaN about 0.07 eV of that comes from how the measured ones are defined. Changes within a host were good to 28%, and those over 0.1 eV had the right sign in 96% of pairs. Ten phonon energies were 37% too low, largely as they leave out the ions beyond the cell.", "light": "Missed. All 16 energies were too low, by 0.45 eV on average (17%; DD-r²SCAN's missed by 12% and HISS's by 11%) and by up to 1.3 in ZnO, though changes over 0.2 eV within a host all had the right sign. Ten widths in GaN were within 11% on average, but their order was unreliable.", "cross_sections": "Missed badly. 30 of 44 got a value. The 16 that release under three times their relaxation energy were off by a median factor of 10, and by up to 10⁵. The other 14 were off by a median factor of about 6,000, and by up to 10¹⁰ or more, nearly all too low, as were all 7 at attractive centres.", "barriers": "Missed. The cross-sections' own had a value for only 11, which missed by 0.02 eV on average, or as much as their size. Of the 16 classical barriers on the curves, 8 were under 0.1 eV, and the rest were 0.12 to 2.3 eV. So a high barrier or a small cross-section here doesn't show that the real capture is slow."}, "known_error": "A random sample, of 69 levels of 25 defects, was repeated in HSE06 in a cell about twice as large, at one k-point. In gaps over 2 eV the levels moved by 0.3% of the gap on average, the relaxation energies by 1.5% of their mean and the barriers by 5% of theirs. In narrower gaps those were 1.3%, 7% and 27%, the last mostly in a few cases. Cross-sections typically moved under twofold, but at worst by over 10⁵ (in Ge). By the later, fuller set of those repeats, about one in nine distances between the minima, and one in seven Huang–Rhys factors, moved by 10% or more. Searching 26 crossings in all coordinates changed their barriers by about 20% of their mean, and lowered 5 by over 0.1 eV. In a small cell, VASP's HSE06 repeated 172 sums of the two relaxation energies to 0.3% of their mean in the wider gaps, and to 0.5% in the narrower. In one more it ended in another electronic state, and was 55% higher. A barrier that rests on an extended curve is rough. Searching 61 defects again, with three times the random moves, found a lower state at 7 of their 183 stable charges (4%).", "definitions": "Q is the mass-weighted distance along the straight line from the higher charge's minimum (x = 0) to the lower's (x = 1). A charge's relaxation energy is its energy at the other's structure above its own minimum. Its phonon energy is from the cell's curvature along Q about that minimum, and its Huang–Rhys factor counts the phonons in its relaxation. A barrier on the curves is the least classical energy at which the two states meet, with the carrier at its band's edge. Tunnelling or a crossing off the line can make a real activation energy far lower, and a repulsive centre's field adds to it. Marcus's is (released − λ)²/4λ, for the mean relaxation energy λ, where the two are within twofold. A capture is inverted if it releases more than the final charge's relaxation energy. Light's energies are vertical ones, between the level and that band's edge. They're given where they lie in the gap and both charges keep the carrier on the defect, and don't show that it glows. A width is at half height, for a Gaussian. It takes one vibration along the line for all those in the cell, and so is narrower than they would give wherever soft and stiff ones both take part. A cross-section is for direct capture by many phonons alone, into one final structure, and is the coefficient over √(3kT/m), with the density-of-states mass. It leaves out capture through excited or hydrogen-like states, other vibrations, Auger capture and light, so a real one can be far larger. The carrier is taken to be in its band, though many oxides trap holes by themselves. A host's atom between the sites, with an empty site beside it, has sometimes just swung aside by about 1 Å, with its bonds whole. A small v is a vacancy.", "notes_with_values_in_HSE06_unless_they_name_another_method": ["Some of these results are doubtful; see the notes after them."], "band_gap_eV": {"HSE06": 5.77, "DD-r²SCAN": 6.95, "HISS": 6.62, "r²SCAN": 4.99}, "level_above_valence_band_eV": {"HSE06": 1.03, "DD-r²SCAN": 1.66, "HISS": 1.57, "r²SCAN": 0.49}, "distance_between_the_minima_u½Å": {"HSE06": 2.06, "DD-r²SCAN": 2.02, "HISS": 2.02, "r²SCAN": 1.94}, "longest_move_of_an_atom_Å": {"HSE06": 0.23, "DD-r²SCAN": 0.21, "HISS": 0.2, "r²SCAN": 0.22}, "part_of_each_relaxation_energy_from_ions_beyond_the_cell_eV": 0.21, "states": [{"charge": 1, "net_spin_μB": 1, "structure_in_HSE06": "One C lies 0.83 Å from a 4-fold site of Si, with 3 N at 1.34 to 1.38 Å. One Hf lies on a 4-fold site of Si, with 5 N at 1.99 to 2.79 Å. Those two atoms are 3.02 Å apart.", "relaxation_is_a_rough_one_from_an_extended_curve_in": "r²SCAN", "relaxation_energy_eV": {"HSE06": 0.9, "DD-r²SCAN": 0.99, "HISS": 1.04, "r²SCAN": 0.75}, "phonon_energy_meV": {"HSE06": 38, "DD-r²SCAN": 40, "HISS": 41, "r²SCAN": 37}, "Huang_Rhys_factor": {"HSE06": 20.0, "DD-r²SCAN": 21.0, "HISS": 22.0, "r²SCAN": 16.0}}, {"charge": 0, "net_spin_μB": 0, "structure_in_HSE06": "One C lies 0.81 Å from a 4-fold site of Si, with 3 N at 1.34 to 1.39 Å. One Hf lies 0.30 Å from a 4-fold site of Si, with 5 N at 1.97 to 2.74 Å. Those two atoms are 3.00 Å apart.", "relaxation_energy_eV": {"HSE06": 1.01, "DD-r²SCAN": 1.06, "HISS": 1.09, "r²SCAN": 0.92}, "phonon_energy_meV": {"HSE06": 40, "DD-r²SCAN": 43, "HISS": 44, "r²SCAN": 40}, "Huang_Rhys_factor": {"HSE06": 21.0, "DD-r²SCAN": 22.0, "HISS": 22.0, "r²SCAN": 19.0}}], "electron_capture": {"reaction": "C_Si–Hf_Si(+1) + e⁻ → C_Si–Hf_Si(0)", "centre": "attractive", "energy_released_eV": {"HSE06": 4.73, "DD-r²SCAN": 5.29, "HISS": 5.05, "r²SCAN": 4.5}, "barrier_rests_on_an_extended_curve_in": "r²SCAN", "barrier_on_the_curves_eV": {"HSE06": "over 2.5", "DD-r²SCAN": "over 2.5", "HISS": "over 2.5", "r²SCAN": "over 2.5"}, "Marcus's_barrier_eV": {"HSE06": "over 2.5", "DD-r²SCAN": "over 2.5", "HISS": "over 2.5", "r²SCAN": "over 2.5"}, "emitted_light_eV": {"HSE06": 3.73, "DD-r²SCAN": 4.22, "HISS": 3.96, "r²SCAN": 3.58}, "its_width_at_0_K_eV": {"HSE06": 0.57, "DD-r²SCAN": 0.59, "HISS": 0.6, "r²SCAN": 0.56}, "absorbed_light_that_frees_the_carrier_eV": {"HSE06": 5.63, "DD-r²SCAN": 6.28, "HISS": 6.09}, "doubts_on_the_cross_section": "In HSE06 the capture releases over three times its relaxation energy, where one vibration gives far too little, and other routes usually take over. An attractive centre often captures much faster through its hydrogen-like states.", "direct_multiphonon_cross_section_at_300_K_cm²": {"HSE06": "under 1e-24", "DD-r²SCAN": "under 1e-24", "HISS": "under 1e-24", "r²SCAN": "under 1e-24"}, "in_HSE06": {"coupling_eV_per_u½Å": 0.03, "coupling_taken_at": "C_Si–Hf_Si(0)", "Sommerfeld_factor_at_300_K": 14.0}}, "hole_capture": {"reaction": "C_Si–Hf_Si(0) + h⁺ → C_Si–Hf_Si(+1)", "centre": "neutral", "energy_released_eV": {"HSE06": 1.03, "DD-r²SCAN": 1.66, "HISS": 1.57, "r²SCAN": 0.49}, "barrier_rests_on_an_extended_curve_in": "HSE06 and r²SCAN", "barrier_on_the_curves_eV": {"HSE06": 0.01, "HISS": 0.08, "r²SCAN": 0.03}, "Marcus's_barrier_eV": {"HSE06": 0.0, "DD-r²SCAN": 0.1, "HISS": 0.06, "r²SCAN": 0.04}, "emitted_light_eV": {"HSE06": 0.13, "DD-r²SCAN": 0.67, "HISS": 0.53}, "absorbed_light_that_frees_the_carrier_eV": {"HSE06": 2.04, "DD-r²SCAN": 2.73, "HISS": 2.66, "r²SCAN": 1.41}, "direct_multiphonon_cross_section_at_300_K_cm²": {"HSE06": 1.2e-14, "DD-r²SCAN": 8.3e-16, "HISS": 2.3e-15, "r²SCAN": 5.5e-15}, "its_range_among_the_hybrids_in_decades": 1.2, "in_HSE06": {"coupling_eV_per_u½Å": 0.036, "coupling_taken_at": "C_Si–Hf_Si(+1)", "Sommerfeld_factor_at_300_K": 1.0, "coefficient_at_300_K_cm³_per_s": 1.4e-07, "cross_section_cm²": {"150 K": 1.7e-14, "450 K": 9.3e-15}, "its_activation_energy_near_300_K_eV": -0.01}}, "agreement_between_methods": {"the_level_lies": {"in the gap's lower half": "HSE06, DD-r²SCAN, HISS and r²SCAN"}, "the_lower_barrier_on_the_curves_is": {"the hole's": "HSE06, DD-r²SCAN, HISS and r²SCAN"}, "the_electron's_capture_is": {"inverted": "HSE06, DD-r²SCAN, HISS and r²SCAN"}, "the_hole's_capture_is": {"inverted": "HSE06, DD-r²SCAN and HISS", "not inverted": "r²SCAN"}, "range_of_λ_among_the_hybrids_as_percent_of_its_mean": 11}, "atoms_in_HSE06": {"orbital_that_takes_the_carrier": "By Löwdin's projections at x = 0.5 and one k-point, which can make like atoms differ, it has 65% on N7 (mostly p) and 11% on N5 (mostly p), and 2% on the half of the atoms that is furthest from the defect.", "bonds_and_near_distances_that_change_most_Å_from_+1_to_0": ["N7–Hf1 3.218 → 3.033", "Si2–N7 1.728 → 1.647", "Si1–N7 1.729 → 1.654", "N8–Hf1 2.785 → 2.737", "Si1–N9 1.735 → 1.773", "Si1–N10 1.726 → 1.763"], "columns": "atom | place at x = 0, in Å from the defect's middle | move to x = 1, in Å | moments at x = 0 and 1, in μB | Bader charges likewise", "nearest_atoms": ["C1 | -0.41 0.13 1.45 | 0.01 0.00 0.01 | 0.00 0.00 | 1.55 1.55", "Hf1 | 0.41 -0.13 -1.45 | 0.07 -0.05 0.05 | 0.00 0.00 | 2.49 2.50", "N1 | -0.12 0.79 0.32 | -0.01 0.01 0.01 | 0.00 0.00 | -1.74 -1.75", "N2 | -0.03 0.67 2.66 | 0.00 0.00 0.01 | 0.00 0.00 | -1.85 -1.86", "N3 | -1.12 -1.05 1.36 | -0.01 0.01 0.01 | 0.00 0.00 | -1.85 -1.86", "N4 | -1.18 -1.32 -1.61 | 0.01 0.00 0.01 | 0.00 0.00 | -2.19 -2.20", "N5 | 1.88 -1.48 -1.49 | 0.03 -0.03 -0.23 | 0.10 0.00 | -2.14 -2.20", "N6 | 0.29 0.78 -3.23 | 0.01 -0.03 0.04 | 0.00 0.00 | -2.21 -2.21", "N7 | 1.78 -1.38 1.18 | -0.05 0.06 -0.06 | 0.66 0.00 | -1.71 -2.29", "N8 | 2.93 1.04 -1.60 | -0.01 -0.01 0.00 | 0.00 0.00 | -2.38 -2.38", "Si1 | 1.52 -3.09 1.27 | -0.01 0.13 -0.02 | 0.05 0.00 | 3.19 3.18", "Si2 | 3.33 -0.63 1.27 | -0.10 -0.03 -0.02 | 0.05 0.00 | 3.19 3.18", "N9 | 0.67 -3.52 2.72 | -0.01 0.03 -0.01 | 0.01 0.00 | -2.39 -2.39", "N10 | 3.08 -3.83 1.28 | -0.02 0.03 0.00 | 0.00 0.00 | -2.40 -2.40"]}, "curves_in_HSE06": {"columns": "x | Q in u½Å | the cell's energy in eV above its own minimum, of C_Si–Hf_Si(+1) | of C_Si–Hf_Si(0). Brackets mark a point that the curve leaves out, as one charge's electrons are changing their state there or before it, and a dash one that wasn't obtained.", "points": ["-1.86 | -3.83 | 2.595 | 6.094", "-1.36 | -2.81 | 1.400 | 4.285", "-0.90 | -1.85 | 0.603 | 2.806", "-0.44 | -0.91 | 0.144 | 1.638", "0.00 | 0.00 | 0.000 | 0.800", "0.25 | 0.52 | 0.045 | 0.453", "0.50 | 1.03 | 0.180 | 0.203", "0.75 | 1.55 | 0.399 | 0.051", "1.00 | 2.06 | 0.695 | 0.000", "1.41 | 2.92 | (1.287) | 0.144", "1.85 | 3.80 | (1.850) | 0.607", "2.28 | 4.69 | – | 1.408", "2.72 | 5.61 | – | 2.610"]}, "host_crystal": {"primitive_cell_Å": ["0.0000 0.0000 -2.9061", "3.8027 -6.5865 0.0000", "-7.6055 0.0000 0.0000"], "supercell_matrix": [[0, 2, 1], [0, 1, -1], [-4, -1, 0]], "nearest_image_Å": 13.2, "means_over_directions_in_r²SCAN": {"optical_permittivity": 4.02, "static_permittivity": 7.75, "mean_longitudinal_optical_phonon_meV": 130}, "masses_of_one_band_and_valley_in_HSE06": {"electron": {"density_of_states": 0.71, "harmonic_mean": 0.47}, "hole": {"density_of_states": 1.0, "harmonic_mean": 0.96}}}, "notes_on_the_results": {"notes_with_values_in_HSE06_unless_they_name_another_method": ["This C_Si–Hf_Si(0) lies 0.32 eV above the lowest that was found at that charge, and so is metastable. The level between the two charges' lowest states is at 0.71 eV from the valence band's edge."]}, "run_times": ["HSE06 relaxation and search for lower electronic states in our DFT code, 4 runs (168 atoms): 19 to 30 s each on one H100.", "HSE06 in our DFT code: both charges' relaxations, the points of both curves, and the searches for lower electronic states (168 atoms): 138 s on one H100.", "HSE06 relaxation of the perfect supercell, and band edges in the primitive cell, in our DFT code (168 atoms): 27 s on one H200.", "HSE06 electron–phonon couplings with the band edges in our DFT code (168 atoms): 127 s on one H100.", "DD-r²SCAN in our DFT code: both charges' relaxations, the points of both curves, and the searches for lower electronic states (168 atoms): 171 s on one H100.", "DD-r²SCAN relaxation of the perfect supercell, and band edges in the primitive cell, in our DFT code (168 atoms): 17 s on one H200.", "HISS in our DFT code: both charges' relaxations, the points of both curves, and the searches for lower electronic states (168 atoms): 189 s on one H100.", "HISS relaxation of the perfect supercell, and band edges in the primitive cell, in our DFT code (168 atoms): 37 s on one H200.", "r²SCAN in our DFT code: both charges' relaxations, the points of both curves, and the searches for lower electronic states (168 atoms): 885 s on 32 vCPUs (AMD EPYC 9755).", "r²SCAN relaxation of the perfect supercell, and band edges in the primitive cell, in our DFT code (168 atoms): 12 s on 32 vCPUs (AMD EPYC)."]}